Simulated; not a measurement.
{"formula": "RhPt2Ag", "space_group": "P4/mmm", "property": "orbital make-up of the electronic states", "method": {"name": "r²SCAN, with Löwdin's projections of the states", "program": "our DFT code", "known_error": "In our tests on 61 crystals, our DFT code and VASP agreed within 0.05 eV on a centre and 1 point on a share nine times in ten, but another choice of orbitals often changes a share by 10 to 60% of itself, and typically moves a centre by 0.1 eV, or by 0.3 for an early metal's d and 0.7 for a metal's p."}, "notes": ["Our DFT code projects the states on free atoms' orbitals, made orthogonal by Löwdin's method, and our own script averages over energy, so counts and shares are approximate.", "A shell's centre is the mean energy of the middle 80% of its filled states, over all its element's atoms, and its marks are the means around their 10% and 90% points. Its count includes its share of the bonds, so a formally empty shell has one too.", "Energies are from the Fermi level, and states are counted down to −12 eV. A shell may have gaps between its marks, so its centre is a mean and needn't be a level. Weight in a distant band can pull a mark far out, and the centre too.", "Densities of states are of both spins, and are converged to about 5%, except beside narrow peaks and in dips. Those at the Fermi level are averaged over about 0.1 eV, so beside a steep edge they take in its tail.", "The rest of the states lies in shells that aren't named, such as most elements' outer s, or in no orbital, as between the atoms. Most metals' empty p shells aren't projected on, so their neighbours' counts and shares take in part of that weight.", "These states are calculated without spin–orbit coupling, which would split Pt 5d.", "The remaining notes are on the crystal's structure and ground state.", "The magnetic orders were compared without spin–orbit coupling, which is strong on Rh, and can change which is lowest.", "r²SCAN can give a metal moments that are too large, or that the real one lacks, and can choose the wrong order."], "caution": "The crystal's structure or ground state is in some doubt; see the notes after the results.", "structure": {"cell": {"a": 2.766, "c": 8.071}, "sites": [["Rh", "1a", 0, 0, 0], ["Pt", "2h", 0.5, 0.5, 0.2358], ["Ag", "1b", 0, 0, 0.5]], "relaxed_in": "r²SCAN", "starting_structure": "a calculated one from the Alexandria database"}, "values": {"filled_shells": {"Rh 4d": {"electrons_per_atom": 8.1, "centre_eV": -2.89, "lower_mark_eV": -5.6, "upper_mark_eV": -0.5}, "Pt 5d": {"electrons_per_atom": 9.0, "centre_eV": -3.16, "lower_mark_eV": -5.7, "upper_mark_eV": -0.8}, "Ag 4d": {"electrons_per_atom": 9.8, "centre_eV": -4.42, "lower_mark_eV": -6.0, "upper_mark_eV": -2.4}}, "states_at_the_fermi_level_per_eV_per_atom": 0.78, "mean_states_per_eV_per_atom_in_ranges_from_the_fermi_level": {"−1.5 to 0 eV": 1.19, "−0.3 to 0 eV": 1.03, "0 to 0.3 eV": 0.7, "0 to 1.5 eV": 0.57}, "shares_at_the_fermi_level_percent": {"Rh 4d": 43, "Pt 5d": 43, "Ag 4d": 3, "the rest": 11}, "states_at_the_fermi_level_per_eV_per_atom_of_its_element": {"Rh 4d": 1.35, "Pt 5d": 0.67, "Ag 4d": 0.098}}, "ground_state": {"method": "r²SCAN", "program": "our DFT code", "energy_above_hull_meV_per_atom": 45, "magnetic_order": "ferromagnetic"}, "notes_on_the_results": {"notes": ["Within 1.5 eV of the Fermi level the density of states, per eV and atom and averaged over about 0.1 eV, is highest (1.44) at −1.45 eV. Within 1.5 eV of the Fermi level it is lowest (0.26) at the upper end of that range.", "The remaining notes are on the crystal's structure and ground state.", "Spin–orbit coupling takes the ground state's density of states at the Fermi level from 0.78 to 0.96 per eV per atom. So large a change may come from a sharp peak, and is then unreliable."]}, "run_times": {"this_property": ["Our DFT code, r²SCAN single point with density of states (4 atoms, 845 k-points, 4,608-point k-mesh for the density of states, spin-polarised): 1.7 min on 4 vCPUs (Intel Xeon).", "Our DFT code, r²SCAN single point with density of states (4 atoms, 2,527 k-points, 4,608-point k-mesh for the density of states, spin-polarised): 42 s on 16 vCPUs (Intel Xeon).", "Together these used 18 vCPU-minutes."]}}